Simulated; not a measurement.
{"formula": "In2O3", "space_group": "Ia-3", "property": "a dopant's or impurity's charge states, levels and formation energy", "of": {"defect": "Zn on In's site", "site": ["In", "24d", 0.2839, 0, 0.25]}, "series": ["Guests on In's site in In2O3 (Ia-3)", "Zn on In's site in different crystals"], "results": {"r²SCAN": {"method": {"name": "r²SCAN supercell at one k-point, searched from several starting structures in PBEsol, corrected for its size, and set against HSE06's band edges", "program": "VASP 6.6.1 for the supercells and the alignment of the band edges, and our DFT code for the host's permittivities, gap in HSE06 and competing phases, with our own scripts for the search, the relaxations and the size correction", "known_error": "As it's run here, 23 levels of single acceptors were 0.20 eV from measured ones on average, or 48% of their mean depth, and mostly too deep. It gave no value for 1 more, which may be the harder ones. The tests of the method as it's run here weren't blind: the calculation, and our rules for which values count, were refined after results on those cases had been seen, though nothing was fitted to them. With earlier builds and no larger supercell, a blind test missed our pass mark on 15 acceptors, whose depths were 0.20 eV from measured ones on average (75% of the mean depth), and mostly too large. Formation energies were checked only for 8 interstitial 3d metals in Si, and were 0.43 eV (16%) from measured ones on average, and mostly too low.", "formation_energies": "They are VASP's, all raised by 0.04 eV, which is our DFT code's difference from it on single points at a charge of −1, each with its own elements. That is because VASP's PAW files here are lighter. At a charge of +3 the shifted energy still lies about 0.15 eV above our DFT code's."}, "values": {"host_band_gap_in_HSE06_eV": 2.6, "stable_charges": [2, 1, 0, -1], "further_charges_may_be_stable": true, "transition_levels": [{"charges": "+2/+1", "above_valence_band_eV": 0.58, "below_conduction_band_eV": 2.02}, {"charges": "+1/0", "above_valence_band_eV": 0.88, "below_conduction_band_eV": 1.73}, {"charges": "0/-1", "above_valence_band_eV": 1.28, "below_conduction_band_eV": 1.32}], "formation_energy_with_fermi_level_at_valence_band_top_eV": {"+2": 0.52, "+1": 1.1, "0": 1.98, "-1": 3.26}, "formation_energy_with_fermi_level_in_mid_gap_eV": 1.95, "growth_for_these_energies": {"favours_the_defect": "most", "chemical_potentials_from_elements_at_0_K_eV": {"Zn": -2.18, "In": -2.98}, "in_equilibrium_with": ["O₂ gas at 1000 K and 1 bar", "solid ZnO from the Materials Project"]}, "unpaired_electrons": {"+2": 1, "+1": 0, "0": 1, "-1": 0}, "capture_of_a_carrier": {"charge_before": 0, "captures": "electron", "zero_phonon_line_eV": 1.32, "relaxation_energy_eV": 0.51, "mean_phonon_energy_meV": 59, "huang_rhys_factor": 8.7, "classical_barrier_to_nonradiative_capture_eV": 0.32, "emission_peak_if_radiative_eV": 0.81, "emission_width_at_300_K_eV": 0.45}}, "bader_charges": {"method": "Bader's partition of r²SCAN's density in our DFT code, on VASP's structures and spins, in units of e. They are usually much smaller than formal charges.", "by_the_cell's_charge": {"+3": {"guest": 1.45, "atom_that_it_replaces": 1.95, "nearest_neighbours": [{"element": "O", "count": 6, "mean_charge": -0.94, "in_the_perfect_crystal": -1.3}]}, "+2": {"guest": 1.43, "atom_that_it_replaces": 1.95, "nearest_neighbours": [{"element": "O", "count": 6, "mean_charge": -1.03, "in_the_perfect_crystal": -1.3}]}, "+1": {"guest": 1.38, "atom_that_it_replaces": 1.95, "nearest_neighbours": [{"element": "O", "count": 6, "mean_charge": -1.1, "in_the_perfect_crystal": -1.3}]}, "0": {"guest": 1.44, "atom_that_it_replaces": 1.95, "nearest_neighbours": [{"element": "O", "count": 6, "mean_charge": -1.23, "in_the_perfect_crystal": -1.3}]}, "−1": {"guest": 1.36, "atom_that_it_replaces": 1.95, "nearest_neighbours": [{"element": "O", "count": 6, "mean_charge": -1.3, "in_the_perfect_crystal": -1.3}]}}}, "second_code": {"method": "Our DFT code repeated the stable states in r²SCAN as single points on VASP's structures and spins, with its own PAW files and its own energies of the elements. It then searched each for a lower electronic state, with the spin free and the atoms held. The structures, the band edges, any change in a larger supercell and any hydrogen-like estimate are taken from the first calculation, so those aren't checked.", "levels_above_valence_band": {"(+2/+1)": {"VASP_eV": 0.58, "dft_eV": 0.6, "difference_as_percent_of_the_gap": 0.8}, "(+1/0)": {"VASP_eV": 0.88, "dft_eV": 0.93, "difference_as_percent_of_the_gap": 2.1}, "(0/−1)": {"VASP_eV": 1.28, "dft_eV": 1.27, "difference_as_percent_of_the_gap": -0.3}}, "formation_energy_from_the_elements_in_mid_gap": {"VASP_eV": 2.72, "dft_eV": 2.75, "difference_as_percent": 1.4}, "search_by_charge": {"+3": "It found no state more than 0.05 eV lower.", "+2": "It found no state more than 0.05 eV lower.", "+1": "It found no state more than 0.05 eV lower.", "0": "It found no state more than 0.05 eV lower.", "−1": "It found no state more than 0.05 eV lower."}}, "g0w0": {"method": "Our DFT code ran G₀W₀ from r²SCAN, without spin–orbit coupling, on the host's own cell, with a k-mesh of 2×2×2, and on the defect's closed shells, with the supercell's 80 sites and one k-point. A closed shell's quasiparticle gives the level with the atoms held, and our own code corrects that for the cell's size, taking its charge as a point. VASP's energy of the relaxation that follows is added where an electron leaves, and subtracted where one arrives. A level that takes several electrons at once is the mean of its steps. These levels weren't converged in the cell's size or checked against measurements, and a d or f level can depend strongly on the functional from which G₀W₀ starts.", "host's_gap_eV": 2.88, "levels": {"(+2/+1)": {"r²SCAN's_level_as_percent_of_HSE06's_gap": 22, "as_percent_of_its_gap": 4, "steps": [{"from_charge": 1, "to_charge": 2, "G₀W₀'s_level_with_the_atoms_held_eV": -0.21}]}, "(0/−1)": {"r²SCAN's_level_as_percent_of_HSE06's_gap": 49, "G₀W₀'s_level_above_its_valence_band_eV": 0.92, "as_percent_of_its_gap": 32, "steps": [{"from_charge": -1, "to_charge": 0, "G₀W₀'s_level_with_the_atoms_held_eV": 0.55, "r²SCAN's_relaxation_energy_eV": 0.37}]}}}}, "HSE06": {"method": {"name": "HSE06 supercell at one k-point, with the atoms relaxed from where r²SCAN left them after a search in PBEsol, and also from where the other hybrid did, and corrected for its size", "program": "Our DFT code, after the semilocal runs in VASP 6.6.1, with our own scripts for the search, the relaxations and the size correction", "known_error": "As it's run here, 22 levels of single acceptors were 0.12 eV from measured ones on average, or 29% of their mean depth. It gave no value for 2 more, which may be the harder ones. The tests of the method as it's run here weren't blind: the calculation, and our rules for which values count, were refined after results on those cases had been seen, though nothing was fitted to them."}, "values": {"host_band_gap_eV": 2.61, "stable_charges": [2, 1, -1], "transition_levels": [{"charges": "+2/+1", "above_valence_band_eV": 0.76, "below_conduction_band_eV": 1.85}, {"charges": "+1/-1", "above_valence_band_eV": 1.16, "below_conduction_band_eV": 1.45}]}}, "DD-RSH-CAM": {"method": {"name": "DD-RSH-CAM supercell at one k-point, with the atoms relaxed from where r²SCAN left them after a search in PBEsol, and also from where the other hybrid did, and corrected for its size", "program": "Our DFT code, after the semilocal runs in VASP 6.6.1, with our own scripts for the search, the relaxations and the size correction", "known_error": "As it's run here, 20 levels of single acceptors were 0.53 eV from measured ones on average, or 122% of their mean depth, and mostly too deep. We count that as a miss. It gave no value for 4 more, which may be the harder ones. The tests of the method as it's run here weren't blind: the calculation, and our rules for which values count, were refined after results on those cases had been seen, though nothing was fitted to them."}, "values": {"host_band_gap_eV": 3.68, "stable_charges": [2, 1, -1], "further_charges_may_be_stable": true, "transition_levels": [{"charges": "+2/+1", "above_valence_band_eV": 1.75, "below_conduction_band_eV": 1.93}, {"charges": "+1/-1", "above_valence_band_eV": 2.01, "below_conduction_band_eV": 1.67}]}}}, "formation_energy_from_the_elements_in_mid_gap": {"about": "The guest comes from its element at 0 K, and any atom that it replaces returns to its own, so no compound limits their chemical potentials. The Fermi level is in the middle of HSE06's gap, and each method has its own lowest charge there. The elements have r²SCAN's structures and magnetic orders in each method, but for weak moments and moves worth under 0.05 eV, and any change that r²SCAN found in a larger supercell is added in each. Unless it's noted otherwise, the r²SCAN and rev-vdW-DF2 values are VASP's, shifted by our DFT code's difference from it on single points in r²SCAN. The HSE06 value comes from the same code and supercells as its levels, with no dispersion forces. The rev-vdW-DF2 value comes from single points in VASP on r²SCAN's structures and spins, at each charge within 0.5 eV of the lowest in r²SCAN. HSE06's and rev-vdW-DF2's formation energies haven't been checked against measurements. The charge in mid-gap is −1 in r²SCAN, −1 in HSE06, 0 in rev-vdW-DF2.", "r²SCAN": {"program": "VASP, shifted towards our DFT code", "charge": -1, "energy_eV": 2.75}, "HSE06": {"program": "our DFT code", "charge": -1, "energy_eV": 2.49, "by_charge_with_fermi_level_at_valence_band_top_eV": {"+2": 0.71, "+1": 1.47, "−1": 3.79}}, "rev-vdW-DF2": {"program": "VASP, shifted towards our DFT code", "charge": 0, "energy_eV": 2.33}, "agreement": {"on_the_sign": "they agree", "spread_eV": 0.42, "spread_as_percent_of_the_mean_size": 17}}, "explaining_quantities": {"about": "These are for the first supercell, and the charges that came out stable, except those whose energy is only an estimate. Each functional relaxes from the last one's structure, and stops once it's predicted to gain under 8 meV more (16 in r²SCAN, after its first step), so distances may be a few hundredths of an Å off its own minimum, or still the last one's. One k-point can split bonds that should be equal, by as much as 6% for a soft centre in a narrow gap, and so a splitting of that size doesn't show a real distortion. A guest's move off its site may be false too. Orbitals are Kohn–Sham ones at the supercell's one k-point, which misses the band edges, and count from that functional's own valence-band top with no correction for the cell's charge, so they aren't transition levels. The nearest atoms needn't all be bonded.", "host_band_edges_on_r²SCAN's_structure_with_the_mean_potentials_aligned": {"r²SCAN": {"valence_band_top_eV": 0.0, "conduction_band_bottom_eV": 1.66}, "HSE06": {"valence_band_top_eV": -0.75, "conduction_band_bottom_eV": 1.85}}, "host_static_permittivity_in_r²SCAN_principal_values": [10.5, 10.5, 10.5], "r²SCAN": {"moments_and_shares": "within VASP's atomic spheres", "nearest_atoms_of_the_replaced_atom_Å": {"O": [2.14, 2.14, 2.21, 2.21, 2.23, 2.23]}, "by_charge": {"+3": {"is_settled": false, "nearest_atoms_Å": {"O": [1.95, 1.96, 2.01, 2.01, 2.24, 2.28]}, "guest_off_its_site_Å": 0.44, "largest_move_of_a_host_atom_Å": 0.83, "the_cell's_moment_μB": 2, "moment_on_the_guest_μB": 0.11, "highest_filled_orbital": {"eV": -0.08, "percent_on_the_guest": 0}, "lowest_empty_orbital": {"eV": 0.11, "percent_on_the_guest": 17}}, "+2": {"nearest_atoms_Å": {"O": [1.99, 2.03, 2.05, 2.06, 2.12, 2.23]}, "guest_off_its_site_Å": 0.31, "largest_move_of_a_host_atom_Å": 0.82, "the_cell's_moment_μB": 1, "moment_on_the_guest_μB": 0.08, "highest_filled_orbital": {"eV": 0.14, "percent_on_the_guest": 11}, "lowest_empty_orbital": {"eV": 0.22}}, "+1": {"nearest_atoms_Å": {"O": [2.05, 2.05, 2.11, 2.11, 2.16, 2.19]}, "guest_off_its_site_Å": 0.28, "largest_move_of_a_host_atom_Å": 0.75, "the_cell's_moment_μB": 0, "highest_filled_orbital": {"eV": 0.26, "percent_on_the_guest": 13}, "lowest_empty_orbital": {"eV": 2.44, "percent_on_the_guest": 1}}, "0": {"nearest_atoms_Å": {"O": [2.02, 2.02, 2.16, 2.17, 2.19, 2.2]}, "guest_off_its_site_Å": 0.03, "largest_move_of_a_host_atom_Å": 0.1, "the_cell's_moment_μB": 1, "moment_on_the_guest_μB": 0.1, "highest_filled_orbital": {"percent_on_the_guest": 8}, "lowest_empty_orbital": {"eV": 0.38, "percent_on_the_guest": 16}}, "-1": {"nearest_atoms_Å": {"O": [2.08, 2.08, 2.19, 2.2, 2.22, 2.23]}, "guest_off_its_site_Å": 0.02, "largest_move_of_a_host_atom_Å": 0.06, "the_cell's_moment_μB": 0, "highest_filled_orbital": {"eV": 0.43, "percent_on_the_guest": 18}, "lowest_empty_orbital": {"eV": 2.65, "percent_on_the_guest": 1}}}}, "HSE06": {"moments_and_shares": "Hirshfeld's and Voronoi's, in our DFT code", "nearest_atoms_of_the_replaced_atom_Å": {"O": [2.14, 2.14, 2.2, 2.21, 2.22, 2.23]}, "by_charge": {"+2": {"nearest_atoms_Å": {"O": [1.98, 1.98, 2.1, 2.11, 2.22, 2.33]}, "guest_off_its_site_Å": 0.43, "largest_move_of_a_host_atom_Å": 0.9, "the_cell's_moment_μB": 1, "moment_on_the_guest_μB": 0.02, "highest_filled_orbital": {"eV": 0.07, "percent_on_the_guest": 9}, "lowest_empty_orbital": {"eV": 2.23, "percent_on_the_guest": 3}}, "+1": {"nearest_atoms_Å": {"O": [2.06, 2.06, 2.15, 2.15, 2.16, 2.18]}, "guest_off_its_site_Å": 0.27, "largest_move_of_a_host_atom_Å": 0.78, "the_cell's_moment_μB": 0, "highest_filled_orbital": {"eV": 0.23, "percent_on_the_guest": 5}, "lowest_empty_orbital": {"eV": 3.43, "percent_on_the_guest": 1}}, "-1": {"nearest_atoms_Å": {"O": [2.09, 2.09, 2.21, 2.22, 2.24, 2.25]}, "guest_off_its_site_Å": 0.03, "largest_move_of_a_host_atom_Å": 0.06, "the_cell's_moment_μB": 0, "highest_filled_orbital": {"eV": 0.27, "percent_on_the_guest": 8}, "lowest_empty_orbital": {"eV": 3.6, "percent_on_the_guest": 1}}}}, "DD-RSH-CAM": {"moments_and_shares": "Hirshfeld's and Voronoi's, in our DFT code", "nearest_atoms_of_the_replaced_atom_Å": {"O": [2.14, 2.14, 2.21, 2.21, 2.22, 2.22]}, "by_charge": {"+3": {"is_settled": false, "nearest_atoms_Å": {"O": [1.96, 1.96, 2.0, 2.29, 2.32, 2.34]}, "guest_off_its_site_Å": 0.49, "largest_move_of_a_host_atom_Å": 0.87, "the_cell's_moment_μB": 2, "moment_on_the_guest_μB": 0.01, "highest_filled_orbital": {"eV": -0.1, "percent_on_the_guest": 0}, "lowest_empty_orbital": {"eV": 3.62, "percent_on_the_guest": 1}}, "+2": {"nearest_atoms_Å": {"O": [1.98, 1.99, 2.12, 2.12, 2.25, 2.34]}, "guest_off_its_site_Å": 0.47, "largest_move_of_a_host_atom_Å": 0.9, "the_cell's_moment_μB": 1, "moment_on_the_guest_μB": 0.01, "highest_filled_orbital": {"eV": -0.02, "percent_on_the_guest": 1}, "lowest_empty_orbital": {"eV": 4.18, "percent_on_the_guest": 2}}, "+1": {"nearest_atoms_Å": {"O": [2.06, 2.06, 2.16, 2.17, 2.17, 2.18]}, "guest_off_its_site_Å": 0.26, "largest_move_of_a_host_atom_Å": 0.79, "the_cell's_moment_μB": 0, "highest_filled_orbital": {"eV": 0.14, "percent_on_the_guest": 3}, "lowest_empty_orbital": {"eV": 4.54, "percent_on_the_guest": 1}}, "-1": {"nearest_atoms_Å": {"O": [2.1, 2.1, 2.22, 2.23, 2.24, 2.25]}, "guest_off_its_site_Å": 0.03, "largest_move_of_a_host_atom_Å": 0.05, "the_cell's_moment_μB": 0, "highest_filled_orbital": {"eV": 0.16, "percent_on_the_guest": 4}, "lowest_empty_orbital": {"eV": 4.71, "percent_on_the_guest": 1}}}}}, "structure": {"host": {"relaxed_in": "r²SCAN", "relaxed_by": "our DFT code", "cell": {"a": 10.157}, "sites": [["In", "8a", 0, 0, 0], ["In", "24d", 0.2839, 0, 0.25], ["O", "48e", 0.0954, 0.1401, 0.6322]], "starting_structure": "a measured one from the Crystallography Open Database"}, "defect_in_r²SCAN": {"supercell_vectors_Å": [[0.0, 0.0, -10.157], [0.0, 10.157, 0.0], [10.157, 0.0, 0.0]], "the_16_nearest_atoms_from_the_guest_by_charge_Å": {"+3, not settled": [["O", 0.65, 1.41, 1.19], ["O", 0.65, -1.41, -1.19], ["O", 0.31, -1.29, 1.51], ["O", 0.31, 1.29, -1.52], ["O", -2.14, 0.46, 0.48], ["O", -2.17, -0.48, -0.51], ["In", 1.74, 2.54, -0.35], ["In", 1.74, -2.55, 0.34], ["In", 1.76, -0.01, 2.56], ["In", 1.76, 0.01, -2.56], ["O", 3.07, 0.96, -1.1], ["O", 3.07, -0.97, 1.1], ["In", -0.73, 2.26, 2.62], ["In", -0.73, -2.26, -2.62], ["In", -0.79, 2.88, -2.54], ["In", -0.79, -2.88, 2.54]], "+2": [["O", 0.78, -1.39, -1.18], ["O", 0.8, 1.42, 1.21], ["O", 0.43, -1.3, 1.53], ["O", 0.43, 1.31, -1.53], ["O", -2.01, 0.45, 0.5], ["O", -2.08, -0.55, -0.6], ["In", 1.87, 0.01, 2.54], ["In", 1.85, 2.54, -0.33], ["In", 1.87, 0.03, -2.55], ["In", 1.86, -2.53, 0.35], ["In", -0.57, 2.26, 2.61], ["In", -0.6, -2.25, -2.61], ["O", 3.2, -0.96, 1.11], ["O", 3.2, 0.97, -1.11], ["In", -0.66, -2.88, 2.54], ["In", -0.66, 2.88, -2.54]], "+1": [["O", 0.84, 1.42, 1.21], ["O", 0.84, -1.42, -1.21], ["O", 0.48, 1.33, -1.57], ["O", 0.48, -1.34, 1.56], ["O", -2.03, 0.5, 0.55], ["O", -2.05, -0.53, -0.58], ["In", 1.89, -0.01, 2.53], ["In", 1.89, 0.0, -2.54], ["In", 1.87, 2.53, -0.34], ["In", 1.87, -2.53, 0.33], ["In", -0.54, 2.24, 2.59], ["In", -0.54, -2.24, -2.59], ["O", 3.23, 0.96, -1.11], ["O", 3.23, -0.97, 1.11], ["In", -0.61, 2.87, -2.54], ["In", -0.61, -2.88, 2.54]], "0": [["O", -1.45, 0.91, 1.06], ["O", -1.45, -0.91, -1.06], ["O", 1.22, -1.36, -1.15], ["O", 1.22, 1.37, 1.15], ["O", 0.77, -1.33, 1.55], ["O", 0.78, 1.34, -1.56], ["In", -0.3, -2.16, -2.51], ["In", -0.29, 2.17, 2.51], ["In", 2.2, -0.02, 2.51], ["In", 2.2, 0.04, -2.52], ["In", 2.2, -2.51, 0.36], ["In", 2.2, 2.52, -0.36], ["In", -2.82, -0.02, 2.53], ["In", -2.82, 0.03, -2.53], ["In", -2.83, -2.53, -0.33], ["In", -2.83, 2.54, 0.33]], "-1": [["O", -1.49, -0.94, -1.09], ["O", -1.49, 0.95, 1.09], ["O", 0.78, -1.33, 1.56], ["O", 0.78, 1.35, -1.56], ["O", 1.25, -1.4, -1.19], ["O", 1.25, 1.42, 1.19], ["In", -0.31, -2.15, -2.5], ["In", -0.31, 2.16, 2.49], ["In", 2.19, 0.0, 2.5], ["In", 2.19, 0.01, -2.51], ["In", 2.18, -2.51, 0.34], ["In", 2.18, 2.51, -0.34], ["In", -2.83, 0.0, 2.51], ["In", -2.83, 0.01, -2.51], ["In", -2.83, -2.51, -0.35], ["In", -2.83, 2.51, 0.35]]}}}, "notes": {"on all the methods": ["Charges from +3 to −1 were calculated, in a supercell of 80 atoms whose images lie 10.2 Å apart. There, at one mean-value k-point, away from Γ, VASP relaxed 92 defect structures with PBEsol, and then, with r²SCAN, the best at each charge that the defect held. A relaxation stops, often at its first step in the second functional, once it is predicted to gain under 4 meV more in the first or 8 meV in the second (16 after its first step), and that gain is counted. One that runs out of steps may have up to 50 meV left. The size correction (after Kumagai and Oba) uses a static permittivity of 10.5. Of the structures in PBEsol, 44 began from random distortions on the reported site, at charges of +3, +2, +1, 0 and −1, and 23 of these came to no usable end. Where PBEsol left other forms near the best there, the lowest few were relaxed in r²SCAN too. That stage found no clearly lower state that is counted. Each of two sites of In had its own search through the charges. The numbers here are for the site In2, on which the defect costs least in r²SCAN, to within 0.05 eV, at a charge of 0.", "With r²SCAN, VASP also ran the states that are stable or nearly so in a larger supercell, of 160 atoms whose images lie 14.4 Å apart, but not every run there finished and came to rest. So they all keep the first cell's energies.", "The levels on the other site are only for information, and are from r²SCAN's energies, counted from HSE06's valence-band top. On In1 it costs 0.01 eV less in mid-gap, and has (+1/0) unsettled at 0.80 eV; (0/−1) at 1.18 eV.", "This Zn has no valence electron left to give once the defect's charge is −1, so at +1 the further holes are on the host's atoms.", "Only the nearest neighbours are listed, so longer bonds may be left out.", "An element's sites are numbered in the order in which the structure lists them.", "Every value leaves out spin–orbit coupling, which in r²SCAN hardly changes the host's gap.", "The host was relaxed with its symmetry kept. On a coarser k-mesh that both codes took, VASP's gap with the supercell's PAW files differs from our DFT code's in HSE06 by +0.003 eV (+0.1%), and in DD-RSH-CAM by −0.003 eV (−0.1%).", "DD-RSH-CAM's share of exact exchange comes from the electronic permittivity in r²SCAN, and wasn't made self-consistent. Fitted to the screening in the random-phase approximation on r²SCAN's bands, its inverse range is 1.40 Å⁻¹.", "The search can still miss a lower structure. In 91 settled defects of a random sample, twelve further random starting structures at each charge that they held lowered the least energy at some Fermi level by over 0.1 eV in 11, in r²SCAN's first supercell. The median of those falls was 0.4 eV (17% of the gap), and the largest 1.9 eV. Counting unstable charges too, 27 of 424 states fell by over 0.1 eV. This record's values include no such further random structures.", "To scale any error here, 0.1 eV is 3.8% of this crystal's gap in HSE06. The tests and other runs of ours that the methods' notes cite mostly used earlier builds of the programs."], "on r²SCAN": ["Aligned by the mean electrostatic potential, HSE06's valence-band top lies 0.75 eV below r²SCAN's, and its conduction-band bottom 0.19 eV above r²SCAN's, whose gap is 1.66 eV with the supercell's settings. Unless it is said below, a deep level stays put while those edges move, so its depth changes by that edge's shift.", "At a charge of −1, it has 6 O at 2.08 to 2.23 Å, where In had 6 O at 2.14 to 2.23 Å. At a charge of 0, with one unpaired electron and 75% of the atoms' spin on four O and one Zn, it has 6 O at 2.02 to 2.20 Å, where In had 6 O at 2.14 to 2.23 Å. At a charge of +1, it has 6 O at 2.05 to 2.19 Å, where In had 6 O at 2.14 to 2.23 Å, and lies 0.3 Å off the site, and 2 O atoms have moved 0.7 to 0.8 Å off their sites, and two O have formed a bond of 1.54 Å. At a charge of +2, with one unpaired electron and 75% of the atoms' spin on five O and one Zn, it has 6 O at 1.99 to 2.23 Å, where In had 6 O at 2.14 to 2.23 Å, and lies 0.3 Å off the site, and 2 O atoms have moved 0.7 to 0.8 Å off their sites, and two O have formed a bond of 1.49 Å. At a charge of +3, with two unpaired electrons and 73% of the atoms' spin on six O, it has 6 O at 1.95 to 2.28 Å, where In had 6 O at 2.14 to 2.23 Å, and lies 0.4 Å off the site, and 2 O atoms have moved 0.8 Å off their sites, and two O have formed a bond of 1.36 Å.", "At a charge of 0 the defect can capture an electron from the conduction-band bottom, which frees 1.32 eV. The atoms then move, by 1.2 amu^½ Å in mass-weighted distance, and give 0.51 eV to phonons, so the emission peaks at 0.81 eV. Of that relaxation, 0.25 eV is the correction for the cell's size, mostly for the ions' polarisation beyond it. The motion and its forces are only those within the cell. By the forces that set off that motion, the phonons' mean energy is 59 meV, and so the Huang–Rhys factor is 8.7. That makes the band 0.41 eV wide at half its height in the cold, and 0.45 eV at 300 K. The two states' parabolas cross 0.32 eV up, which is the classical barrier to capture without light. Any error in HSE06's gap passes into these energies. Stiff modes rule the phonons' mean energy, so the Huang–Rhys factor is a lower bound. In our tests of an earlier version of this method in GaN, emission peaks were 0.15 to 0.9 eV too low, or 4 to 26% of its gap.", "At a charge of +3 the last hole lies on the host, is repelled by the defect, and is bound by less than the valence-band top moves from r²SCAN to HSE06, so that charge isn't counted. Whether a charge more positive than +2 is stable isn't known, since that turns on an energy that this method can't give.", "These numbers aren't settled, and are only for information. With the Fermi level at the valence-band top, the formation energy came out at 0.22 eV at a charge of +3. Counted from the valence-band top, the runs put the level (+3/+2) at 0.30 eV.", "O₂ is taken as no richer than at 1000 K and 1 bar, and all else is at 0 K.", "The level (+2/+1) lies inside r²SCAN's own valence band, and would leave the gap if it moved with that edge to HSE06's. HSE06 often makes so wide a gap too narrow, by a few tenths of an eV or, in the widest, by over 2 eV, so levels may lie further from one edge or both than is given, and one just inside the true gap may be missed. The edges' error also passes into the formation energies of charged states, and of those with a shallow or localised carrier.", "The chemical potentials rest on energies at 0 K in r²SCAN, by our DFT code, of the elements, the host and any competing phases, each relaxed within its symmetry and searched for lower magnetic states in small cells. Those phases were picked from lists of known and predicted crystals by earlier calculations and learned potentials' estimates, so one may have been missed. Unmeasured cells that seem to be only the host with a little of the guest weren't counted.", "Between the charges +3 and +2 this Zn's Bader charge changes by only 0.02 e, so the carriers that make that difference probably lie mostly on the host's atoms.", "Between the charges +2 and +1 this Zn's Bader charge changes by only 0.05 e, so the carriers that make that difference probably lie mostly on the host's atoms.", "Between the charges +1 and 0 this Zn's Bader charge changes by only 0.06 e, so the carriers that make that difference probably lie mostly on the host's atoms.", "Between the charges 0 and −1 this Zn's Bader charge changes by only 0.08 e, so the carriers that make that difference probably lie mostly on the host's atoms."], "on HSE06": ["Our DFT code then relaxed the perfect cell and eight of the defect's structures in HSE06, on the same lattice. The perfect cell's atoms hardly moved. The valence-band top and the gap of 2.61 eV are HSE06's by our DFT code for the crystal's own cell, whose atoms were relaxed likewise, but on a k-mesh and with its symmetry kept. That hardly changed the gap.", "At each structure's end our DFT code searched for a lower electronic state, with the net spin free. The atoms were held in that search, so it can miss a state that is lower only once they have moved. For the states that count it found none more than 0.03 eV lower.", "At a charge of +3 the defect was also relaxed from the structure and spin that it has in DD-RSH-CAM, which gave no clearly lower state that it holds tightly. At a charge of 0 the defect was also relaxed from the structure and spin that it has in DD-RSH-CAM, which gave no clearly lower state that it holds tightly.", "As the Fermi level rises through the gap, the defect's charge goes from +2 to +1, then −1. (+2/+1) lies 0.76 eV above the valence-band top and 1.85 eV below the conduction-band bottom. (+1/−1) lies 1.16 eV above the valence-band top and 1.45 eV below the conduction-band bottom. It takes more than one electron at once (negative U), and there the charge 0 lies 0.38 eV higher.", "Counting from the valence-band top, the study from r²SCAN's energies, in the same gap, has (+3/+2) at 0.30 eV; (+2/+1) at 0.58 eV; (+1/0) at 0.87 eV; (0/−1) at 1.28 eV. Not all of that study's levels are settled.", "At a charge of −1, it has 6 O at 2.09 to 2.25 Å, where In had 6 O at 2.14 to 2.23 Å. At a charge of +1, it has 6 O at 2.06 to 2.18 Å, where In had 6 O at 2.14 to 2.23 Å, and lies 0.3 Å off the site, and 2 O atoms have moved 0.8 Å off their sites, and two O have formed a bond of 1.50 Å. At a charge of +2, with one unpaired electron and 88% of the atoms' spin on two O, it has 6 O at 1.98 to 2.33 Å, where In had 6 O at 2.14 to 2.23 Å, and lies 0.4 Å off the site, and 2 O atoms have moved 0.8 to 0.9 Å off their sites, and two O have formed a bond of 1.32 Å.", "The defect's own relaxation in HSE06 gained 0.11 eV at +3, 0.73 eV at +2, 0.05 eV at +1, 0.05 eV at 0 and 0.02 eV at −1.", "The following capture's numbers are only for information, and aren't settled, since one of its two states isn't counted as stable. At a charge of 0 the defect can capture an electron from the conduction-band bottom, which frees 1.82 eV. Of that relaxation, 0.27 eV is the correction for the cell's size, mostly for the ions' polarisation beyond it. The motion and its forces are only those within the cell. By the forces that set off that motion, the phonons' mean energy is 55 meV, and so the Huang–Rhys factor is 12. That makes the band 0.44 eV wide at half its height in the cold, and 0.50 eV at 300 K. The two states' parabolas cross 0.56 eV up, which is the classical barrier to capture without light. Any error in HSE06's gap passes into these energies. This capture is at the level (0/−1), 0.78 eV above the valence-band top and 1.82 eV below the conduction-band bottom. That isn't among the levels above, since the state at a charge of 0 misses being stable by 0.38 eV where it comes nearest. In that state, with one unpaired electron and 62% of the atoms' spin on two O, it has 6 O at 2.05 to 2.24 Å, where In had 6 O at 2.14 to 2.23 Å.", "HSE06 often makes so wide a gap too narrow, by a few tenths of an eV or, in the widest, by over 2 eV, so levels may lie further from one edge or both than is given, and one just inside the true gap may be missed.", "The search can miss holes that are trapped on separate anions, and the hybrid was given a further start for them only where its notes say so, on one choice of atoms. So a state with several holes may lie lower than any here, by some tenths of an eV or more, which would move or add levels on the valence band's side."], "on DD-RSH-CAM": ["Our DFT code then relaxed the perfect cell and eight of the defect's structures in DD-RSH-CAM, on the same lattice. The perfect cell's atoms moved by up to 0.01 Å, which gained 0.03 eV, and the defect's structures were given the same moves beforehand. The valence-band top and the gap of 3.68 eV are DD-RSH-CAM's by our DFT code for the crystal's own cell, whose atoms were relaxed likewise, but on a k-mesh and with its symmetry kept. That hardly changed the gap. DD-RSH-CAM's share of exact exchange falls from 100% at short range to 23% at long range, which is the inverse of the crystal's electronic permittivity, and is half way between at 0.3 Å.", "A charge of +3 isn't counted, since in r²SCAN the last carrier at +3 lies on the host, and is repelled by the defect.", "At each structure's end our DFT code searched for a lower electronic state, with the net spin free. The atoms were held in that search, so it can miss a state that is lower only once they have moved. For the states that count it found none more than 0.03 eV lower.", "At a charge of +3 the defect was also relaxed from the structure and spin that it has in HSE06, which gave no clearly lower state that it holds tightly. At a charge of 0 the defect was also relaxed from the structure and spin that it has in HSE06, which gave no clearly lower state that it holds tightly.", "As the Fermi level rises through the gap, the defect's charge seems to go from +3 to +2, then +1, then −1. (+3/+2) isn't settled, and came out 0.74 eV above the valence-band top and 2.93 eV below the conduction-band bottom. (+2/+1) lies 1.75 eV above the valence-band top and 1.93 eV below the conduction-band bottom. (+1/−1) lies 2.01 eV above the valence-band top and 1.67 eV below the conduction-band bottom. It takes more than one electron at once (negative U), and there the charge 0 lies 0.21 eV higher.", "Counting from the valence-band top, the study from r²SCAN's energies, in HSE06's gap of 2.6 eV, has (+3/+2) at 0.30 eV; (+2/+1) at 0.58 eV; (+1/0) at 0.87 eV; (0/−1) at 1.28 eV. That puts (+3/+2) 2.31 eV, (+2/+1) 2.02 eV, (+1/0) 1.73 eV and (0/−1) 1.32 eV below HSE06's conduction-band bottom. Not all of that study's levels are settled.", "At a charge of −1, it has 6 O at 2.10 to 2.25 Å, where In had 6 O at 2.14 to 2.22 Å. At a charge of +1, it has 6 O at 2.06 to 2.18 Å, where In had 6 O at 2.14 to 2.22 Å, and lies 0.3 Å off the site, and 2 O atoms have moved 0.8 Å off their sites, and two O have formed a bond of 1.48 Å. At a charge of +2, with one unpaired electron and 93% of the atoms' spin on two O, it has 6 O at 1.98 to 2.34 Å, where In had 6 O at 2.14 to 2.22 Å, and lies 0.5 Å off the site, and 2 O atoms have moved 0.8 to 0.9 Å off their sites, and two O have formed a bond of 1.30 Å. At a charge of +3, with two unpaired electrons and 90% of the atoms' spin on three O, it has 6 O at 1.96 to 2.34 Å, where In had 6 O at 2.14 to 2.22 Å, and lies 0.5 Å off the site, and 2 O atoms have moved 0.9 Å off their sites, and two O have formed a bond of 1.30 Å.", "The defect's own relaxation in DD-RSH-CAM gained 0.82 eV at +3, 1.25 eV at +2, 0.13 eV at +1, 0.62 eV at 0 and 0.04 eV at −1.", "The following capture's numbers are only for information, and aren't settled, since one of its two states isn't counted as stable. At a charge of 0 the defect can capture an electron from the conduction-band bottom, which frees 1.88 eV. The atoms then move, by 3.4 amu^½ Å in mass-weighted distance, and give 1.49 eV to phonons, so the emission peaks at 0.38 eV. Of that relaxation, 0.30 eV is the correction for the cell's size, mostly for the ions' polarisation beyond it. The motion and its forces are only those within the cell. By the forces that set off that motion, the phonons' mean energy is 42 meV, and so the Huang–Rhys factor is 35. That makes the band 0.59 eV wide at half its height in the cold, and 0.72 eV at 300 K. The two states' parabolas cross 0.02 eV up, which is the classical barrier to capture without light. Any error in DD-RSH-CAM's gap passes into these energies. This capture is at the level (0/−1), 1.80 eV above the valence-band top and 1.88 eV below the conduction-band bottom. That isn't among the levels above, since the state at a charge of 0 misses being stable by 0.21 eV where it comes nearest. In that state, with one unpaired electron and 84% of the atoms' spin on one O, it has 6 O at 2.09 to 2.23 Å, where In had 6 O at 2.14 to 2.22 Å.", "In our tests on oxides of Zn, Cd or main-group metals, DD-RSH-CAM's gap was usually wider than the measured one, in nine of them by 0.7 eV on average. So this gap may be too wide, and levels may lie nearer one edge or both than is given.", "The search can miss holes that are trapped on separate anions, and the hybrid was given a further start for them only where its notes say so, on one choice of atoms. So a state with several holes may lie lower than any here, by some tenths of an eV or more, which would move or add levels on the valence band's side."]}, "run_times": ["HSE06 single point, with a search for lower states, in our DFT code, 2 runs (80 atoms): 13 to 14 s each on one H100.", "HSE06 relaxation, with a search for lower states, in our DFT code, 4 runs (80 atoms): 13 to 48 s each on one H200.", "HSE06 band edges of the host in our DFT code (40 atoms): 54 s on 16 vCPUs (AMD EPYC).", "HSE06 relaxation of the host's own cell in our DFT code (40 atoms): 105 s on 8 vCPUs (AMD EPYC).", "HSE06 band edges of the host in our DFT code (40 atoms): 225 s on 8 vCPUs (Intel Xeon).", "HSE06 relaxation, with a search for lower states, in our DFT code, 5 runs (80 atoms): 15 to 58 s each on one H100.", "DD-RSH-CAM single point, with a search for lower states, in our DFT code (80 atoms): 454 s on 8 vCPUs (AMD EPYC).", "DD-RSH-CAM relaxation, with a search for lower states, in our DFT code (80 atoms): 398 s on 8 vCPUs (AMD EPYC).", "DD-RSH-CAM band edges of the host in our DFT code (40 atoms): 102 s on 16 vCPUs (AMD EPYC).", "DD-RSH-CAM relaxation of the host's own cell in our DFT code (40 atoms): 226 s on 8 vCPUs (Intel Xeon).", "DD-RSH-CAM band edges of the host in our DFT code (40 atoms): 318 s on 8 vCPUs (AMD EPYC).", "DD-RSH-CAM relaxation, with a search for lower states, in our DFT code, 2 runs (80 atoms): 59 to 110 s each on one H200.", "DD-RSH-CAM relaxation, with a search for lower states, in our DFT code, 6 runs (80 atoms): 26 to 120 s each on one H100.", "DD-RSH-CAM single point, with a search for lower states, in our DFT code (80 atoms): 18 s on one H200.", "HSE06 single point of a reference in our DFT code, 2 runs (1 to 2 atoms): 26 to 28 s each on 8 vCPUs (AMD EPYC).", "r²SCAN single point, with a search for lower states, in our DFT code, 6 runs (80 atoms): 42 to 283 s each on 8 vCPUs (AMD EPYC).", "r²SCAN single point of a reference in our DFT code, 2 runs (1 to 2 atoms): 4 to 6 s each on 8 vCPUs (AMD EPYC).", "G₀W₀ of the host in our DFT code (40 atoms): 22 s on 16 vCPUs (AMD EPYC).", "G₀W₀ of a doped supercell in our DFT code, 2 runs (80 atoms): 91 to 283 s each on 16 vCPUs (AMD EPYC)."]}